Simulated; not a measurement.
{"formula": "Sr3CaPa2P6", "space_group": "C2/m", "property": "relaxed structure and formation energy", "method": {"name": "r²SCAN+rVV10", "program": "dft", "known_error": "On compounds of Pa to Cm in our tests, with or without rVV10, it missed over 50 measured formation enthalpies by 0.07 to 0.08 eV per atom and 147 volumes by 2.2% on average. Its competing phases and elements may have used any of our builds. Put on one zero, their energies agreed within 0.13 meV per atom in nine of ten, but about one magnetic run in fifty ended in another state."}, "notes": ["A learned potential took the relaxation's first steps, and DFT finished it. No distortion of lower symmetry was looked for, except any that an order of spins or orbitals brings, so the crystal may be unstable against one.", "The values with spin–orbit coupling rest on a further run, with no atom moved. All the others leave it out. With Pa to Cm we haven't tested the coupling's effect on the formation energy against measurement, and it can differ much between functionals and between programs.", "The hull is built from a list of measured and predicted phases of these elements, in the same method. Most of those were relaxed by a learned potential and then loosely by DFT, which in a few left the potential's cell as it was.", "In our tests the cohesive energies of Th to Cm missed by up to 1 eV per atom.", "A label such as Sr1 counts that element's sites, in the structure's order.", "Our list of phases has no other structure of this formula, so none was compared.", "Few compounds of Pa have been made, so a missing competing phase is likelier than usual.", "Protactinium has no stable isotope, so this crystal is radioactive.", "The gap in r²SCAN+rVV10 is typically 20 to 30% too narrow, by our tests."], "structure": {"cell": {"a": 7.214, "b": 12.493, "c": 7.317, "beta": 109.17}, "sites": [["Sr", "2a", 0, 0, 0], ["Sr", "4g", 0, 0.3378, 0], ["Ca", "2d", 0, 0.5, 0.5], ["Pa", "4h", 0, 0.1675, 0.5], ["P", "4i", 0.2204, 0, 0.7171], ["P", "8j", 0.249, 0.3238, 0.7175]], "relaxed_in": "r²SCAN+rVV10", "before_relaxation": {"source": "a calculated one from the Alexandria database", "space_group": "C2/m", "cell": {"a": 7.248, "b": 12.553, "c": 7.342, "beta": 109.23}, "sites": [["Sr", "2a", 0, 0, 0], ["Sr", "4g", 0, 0.3375, 0], ["Ca", "2d", 0, 0.5, 0.5], ["Pa", "4h", 0, 0.1674, 0.5], ["P", "4i", 0.2193, 0, 0.7163], ["P", "8j", 0.249, 0.3234, 0.7161]]}}, "values": {"formation_energy_eV_per_atom": -1.457, "energy_above_hull_meV_per_atom": 0, "cohesive_energy_eV_per_atom": 5.04, "band_gap_eV": 1.2, "gap_is_direct": false, "least_direct_gap_eV": 1.31, "density_g_per_cm3": 5.07, "volume_Å3_per_atom": 25.95, "magnetic_order": "none", "formation_energy_with_spin_orbit_eV_per_atom": -1.469, "band_gap_with_spin_orbit_eV": 1.17, "least_direct_gap_with_spin_orbit_eV": 1.27, "dimensions_of_bonding": 3, "is_polar": false, "nearest_neighbours_Å": {"Pa–P": 2.77, "Ca–P": 2.95, "Sr–P": 3.0}, "neighbours": {"Sr1": "6 P (2 at 3.00 and 4 at 3.15 Å) [SrP₆ octahedron, angles 82 to 98°]", "Sr2": "6 P (2 at 3.03, 2 at 3.12 and 2 at 3.16 Å) [SrP₆ octahedron, angles 82 to 99°]", "Ca": "6 P at 2.95 Å [CaP₆ octahedron, angles 84 to 96°]", "Pa": "6 P (2 at 2.77, 2 at 2.78 and 2 at 2.79 Å) [PaP₆ octahedron, angles 83 to 94°]", "P1": "2 Pa at 2.79 Å, 1 Ca at 2.95 Å and 3 Sr (1 at 3.00 and 2 at 3.12 Å)", "P2": "2 Pa at 2.77 and 2.78 Å, 1 Ca at 2.95 Å and 3 Sr (1 at 3.03, 1 at 3.15 and 1 at 3.16 Å)"}, "lowest_mixture_of_other_formulas": [{"formula": "Sr2PaP3", "space_group": "C2/m", "share_of_atoms": 0.75, "formation_energy_eV_per_atom": -1.445, "structure_is_from": "Alexandria"}, {"formula": "Ca2PaP3", "space_group": "C2/m", "share_of_atoms": 0.25, "formation_energy_eV_per_atom": -1.472, "structure_is_from": "Alexandria"}], "energy_above_that_mixture_meV_per_atom": -5}, "notes_on_the_results": {"notes": ["Through its 6 P, each Sr shares edges with 6 Sr, 2 Ca and 4 Pa, and corners with 2 Ca and 4 Pa. Through its 6 P, Ca shares edges with 6 Sr and 6 Pa, and corners with 6 Sr. Through its 6 P, Pa shares edges with 6 Sr, 3 Ca and 3 Pa, and corners with 6 Sr.", "The formation energy is relative to fcc Sr (ferromagnetic in r²SCAN+rVV10, unlike the real metal; the moments lower that metal by about 8 meV per Sr atom), fcc Ca, tetragonal Pa and black P (measured enthalpies usually start from red P or else from white P, which lies higher).", "The relaxed crystal is itself among the listed phases, one from Alexandria.", "No moments survive from a start with parallel spins.", "The band gap is indirect, from Γ to the zone-boundary point k = (0, 1, 0). The least direct gap lies at the zone-boundary point k = (0.5, 0.5, −0.5). Here k is in the reciprocal axes of the conventional cell."]}, "run_times": {"relaxation_and_ground_state": ["The learned potential PET-MAD, first guess at the structure, which DFT may not use (12 atoms): 13 s on 4 vCPUs (AMD EPYC).", "r²SCAN+rVV10 single point, 2 runs (12 atoms): 11 s (3×3×3 k-mesh) and 27 s (40 k-points, spin-polarised) on 4 vCPUs (Intel Xeon).", "r²SCAN+rVV10 single point (12 atoms, 5×5×5 k-mesh): 17 s on 16 vCPUs (Intel Xeon).", "r²SCAN+rVV10 relaxation (12 atoms, 40 k-points, 5 steps): 20 s on 16 vCPUs (Intel Xeon).", "r²SCAN+rVV10 single point with band energies, 2 runs (12 atoms, 32 k-points): 6 s (bands at 79 k-points) and 6 s (bands at 41 k-points) on 16 vCPUs (AMD EPYC).", "r²SCAN+rVV10+SOC single point with band energies (12 atoms, 3×3×3 k-mesh, bands at 11 k-points): 8 s on 16 vCPUs (AMD EPYC).", "Together these used 19 vCPU-minutes."]}}